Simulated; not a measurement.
{"formula": "Ac2PbAt2", "space_group": "R-3m", "property": "refractive index and optical absorption", "method": {"name": "r²SCAN with spin–orbit coupling, by independent particles, with the shift that would give HSE06's gap without the coupling, and without excitons, local fields or phonons", "program": "dft", "known_error": "In our tests it missed 15 measured gaps of compounds of Tl, Pb or Bi by 0.4 eV on average, mostly too low, and eight refractive indices were 4% too high."}, "notes": ["Each transition is smeared by 0.1 eV, which limits how well an onset is placed.", "Local fields would lower the index and the absorption most for light polarised perpendicular to its layers. In our tests on four layered semiconductors, that index less the one within the layers was 0.2 to 0.6 too high, so a large birefringence may be half the real one, and a small one many times too small or of the wrong sign.", "In our tests on five halides of Tl or Pb, HSE06's gap with the coupling was 0.4 to 1.0 eV narrower than the measured one.", "The remaining notes are on the crystal's structure and ground state.", "Nearly all the compounds of At from which the hull is built are copies of like elements' compounds, so a missing competing phase is likelier than usual.", "Spin–orbit coupling, left out unless a result names it, is strong in At. In our r²SCAN tests it raised four astatides' formation energies by 0.2 eV per At atom, lowered KAtF₄'s by as much, and narrowed the astatides' gaps by up to 0.9 eV.", "The ground state's two gaps alone don't show whether spin–orbit coupling has inverted the bands.", "Without spin–orbit coupling, the gap in r²SCAN+rVV10 of a compound of Pb, Bi or Po can be far wider than the real one, as it is in PbTe and Bi₂Te₃.", "With spin–orbit coupling a gap in r²SCAN+rVV10 is usually too narrow, unless the bands are inverted, so it needn't be nearer the real one than the gap without."], "values": {"refractive_index_at_long_wavelengths": 3.49, "electronic_permittivity": 12.2, "refractive_index_at_589_nm": 2.89, "refractive_index_at_589_nm_by_polarisation": {"across c": 2.57, "along c": 3.46}, "birefringence_at_long_wavelengths": 0.795, "birefringence_at_589_nm": 0.89, "abbe_number": null, "onset_of_direct_absorption_at_1_per_μm_eV": 0.65, "onset_above_band_gap_eV": 0.32, "onset_of_direct_absorption_at_10_per_μm_eV": 0.76, "direct_absorption_at_589_nm_per_μm": 17, "efficiency_of_an_ideal_solar_cell_0.5_μm_thick_by_direct_absorption_percent": 5.5}, "structure": {"cell": {"a": 4.849, "c": 33.798}, "sites": [["Ac", "6c", 0, 0, 0.3877], ["Pb", "3a", 0, 0, 0], ["At", "6c", 0, 0, 0.2155]], "relaxed_in": "r²SCAN+rVV10", "starting_structure": "a guess, made by putting other elements into another crystal's structure, with its cell estimated from like compounds, by learned potentials and a fit to DFT's volumes"}, "ground_state": {"method": "r²SCAN+rVV10", "program": "dft", "energy_above_hull_meV_per_atom": 0, "magnetic_order": "none"}, "notes_on_the_results": {"notes": ["Every transition is moved up by 0.14 eV, which without the coupling would make the least direct gap 0.87 eV, as in HSE06. The coupling narrows r²SCAN's least direct gap by 0.22 eV, to 0.51 eV, which the shift makes 0.65 eV. It narrows r²SCAN's band gap by 0.40 eV, and the same change turns the 0.72 eV in HSE06 into 0.33 eV.", "Some polarisation reaches 1 per μm at 0.65 eV, and at 0.76 eV all of them do, a spread of 0.11 eV. By axis, it is first reached at 0.65 eV across c and 0.76 eV along c.", "Up to 8 eV, the mean ε₂, smoothed by 0.1 eV, has peaks of 9.4 at 0.8 eV and 8.7 at 4.9 eV.", "Light of 589 nm lies above the direct gap, so the index there is the real part of a complex one, which we haven't tested and which can change fast with the wavelength. The mean index doesn't rise from 656 nm to 486, where it is 2.76 and 2.71, so it has no Abbe number.", "Sunlight (AM1.5G) offers 68.4 mA/cm² above the band gap of 0.33 eV, of which a film 500 nm thick on a mirror, with no reflection at its front, absorbs 61.1 by direct transitions. With only the radiative loss of a perfect absorber with that gap, a film's efficiency would be 5.5%.", "Without the coupling, by the same functional and shift, absorption would reach 1 per μm at 0.87 eV, which is 0.15 eV above its band gap of 0.72 eV; the spread between polarisations would be 0.33 eV; at 589 nm the absorption would be 24 per μm and the index 2.94; a film's efficiency would be 21.3%."]}, "run_times": {"this_property": ["r²SCAN single point, 2 runs (5 atoms): 13 s (49 k-points) and 42 s (242 k-points) on 4 vCPUs (Intel Xeon).", "r²SCAN single point with band energies, 4 runs (5 atoms, 100 k-points): from 21 s (bands at 12 k-points) to 32 s (bands at 54 k-points) on 4 vCPUs (Intel Xeon), summing to 1.8 min.", "HSE06 single point with band energies (5 atoms, 100 k-points, bands at 4 k-points): 54 s on 32 vCPUs (Intel Xeon).", "r²SCAN+SOC single point with band energies (5 atoms, 100 k-points, with a search for the band edges over many further k-points): 2.1 min on 16 vCPUs (Intel Xeon).", "r²SCAN+SOC ground state and band symmetries (5 atoms, 6×6×6 k-mesh): 71 s on 16 vCPUs (Intel Xeon).", "r²SCAN+SOC single point with independent-particle optics (5 atoms, 256 k-points, 6,912-point k-mesh for the optics, 126 empty bands): 40 min on 32 vCPUs (Intel Xeon).", "r²SCAN single point with independent-particle optics (5 atoms, 256 k-points, 6,912-point k-mesh for the optics, 63 empty bands): 4.7 min on 16 vCPUs (Intel Xeon).", "r²SCAN single point with independent-particle optics (5 atoms, 200 k-points, 63 empty bands, k·p interpolation between the k-points): 9.0 min on 4 vCPUs (Intel Xeon).", "Together these used 25 vCPU-hours."]}}